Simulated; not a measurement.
{"formula": "HfNiP2", "space_group": "P4/nmm", "property": "orbital make-up of the electronic states", "method": {"name": "r²SCAN, with Löwdin's projections of the states", "program": "our DFT code", "known_error": "In our tests on 61 crystals, our DFT code and VASP agreed within 0.05 eV on a centre and 1 point on a share nine times in ten, but another choice of orbitals often changes a share by 10 to 60% of itself, and typically moves a centre by 0.1 eV, or by 0.3 for an early metal's d and 0.7 for a metal's p."}, "notes": ["Our DFT code projects the states on free atoms' orbitals, made orthogonal by Löwdin's method, and our own script averages over energy, so counts and shares are approximate.", "A shell's centre is the mean energy of the middle 80% of its filled states, over all its element's atoms, and its marks are the means around their 10% and 90% points. Its count includes its share of the bonds, so a formally empty shell has one too.", "Energies are from the Fermi level, and states are counted down to −12 eV, or −17 for Hf 5d and P 3p. A shell may have gaps between its marks, so its centre is a mean and needn't be a level. Weight in a distant band can pull a mark far out, and the centre too.", "Densities of states are of both spins, and are converged to about 5%, except beside narrow peaks and in dips. Those at the Fermi level are averaged over about 0.1 eV, so beside a steep edge they take in its tail.", "The rest of the states lies in shells that aren't named, such as most elements' outer s, or in no orbital, as between the atoms. Most metals' empty p shells aren't projected on, so their neighbours' counts and shares take in part of that weight.", "These states are calculated without spin–orbit coupling, which would split Hf 5d."], "structure": {"origin_choice": 2, "cell": {"a": 3.579, "c": 8.831}, "sites": [["Hf", "2c", 0.25, 0.25, 0.2697], ["Ni", "2a", 0.75, 0.25, 0], ["P", "2b", 0.75, 0.25, 0.5], ["P", "2c", 0.25, 0.25, 0.8426]], "relaxed_in": "r²SCAN", "starting_structure": "a calculated one from the Alexandria database"}, "values": {"filled_shells": {"Hf 5d": {"electrons_per_atom": 3.3, "centre_eV": -3.86, "lower_mark_eV": null, "upper_mark_eV": -0.6}, "Ni 3d": {"electrons_per_atom": 8.9, "centre_eV": -2.33, "lower_mark_eV": -4.7, "upper_mark_eV": -0.6}, "P 3p": {"electrons_per_atom": 3.6, "centre_eV": -4.88, "lower_mark_eV": -8.3, "upper_mark_eV": -1.7}}, "states_at_the_fermi_level_per_eV_per_atom": 0.3, "mean_states_per_eV_per_atom_in_ranges_from_the_fermi_level": {"−1.5 to 0 eV": 0.64, "−0.3 to 0 eV": 0.76, "0 to 0.3 eV": 0.26, "0 to 1.5 eV": 0.26}, "shares_at_the_fermi_level_percent": {"Ni 3d": 37, "P 3p": 33, "Hf 5d": 18, "the rest": 11}, "states_at_the_fermi_level_per_eV_per_atom_of_its_element": {"Hf 5d": 0.21, "Ni 3d": 0.44, "P 3p": 0.2}}, "ground_state": {"method": "r²SCAN", "program": "our DFT code", "energy_above_hull_meV_per_atom": 48, "magnetic_order": "none"}, "notes_on_the_results": {"notes": ["Part of Hf 5d lies far down, among the s bands, which pull its lower mark down to −10.2 eV, so that isn't given as a value.", "Within 1.5 eV of the Fermi level the density of states, per eV and atom and averaged over about 0.1 eV, is highest (1.33) at the lower end of that range. Within 1.5 eV of the Fermi level it is lowest (0.20) at +0.55 eV."]}, "run_times": {"this_property": ["Our DFT code, r²SCAN single point with density of states (8 atoms, 400 k-points, 2,592-point k-mesh for the density of states): 38 s on 4 vCPUs (AMD EPYC)."]}}